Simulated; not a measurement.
{"formula": "CoSbSe", "space_group": "Pmn2_1", "property": "Bader charges", "method": {"name": "r²SCAN, with Bader's analysis of the density", "program": "our DFT code", "known_error": "In our tests on over 100 crystals, our DFT code's and VASP's mean charges of an element differed by 0.01 e in the median, and by about 0.3 e at most, in perchlorates, where our DFT code's match a calculation with all the electrons."}, "notes": ["A Bader charge is not an oxidation state: in a salt it's usually smaller, and in an alloy it also counts how the atoms share the space.", "Our own script averages the atoms' charges, and gives any maximum of the density on a bond between two like atoms of a non-metal or metalloid to those atoms.", "Electrons between the atoms, as in an electride, count as an atom's unless the density has a maximum there.", "The values leave out spin–orbit coupling."], "structure": {"cell": {"a": 3.717, "b": 5.009, "c": 5.981}, "sites": [["Co", "2a", 0, 0.2342, 0], ["Sb", "2a", 0, 0.4699, 0.3668], ["Se", "2a", 0, 0.0393, 0.6338]], "relaxed_in": "r²SCAN", "starting_structure": "a calculated one from the Open Quantum Materials Database"}, "values": {"mean_charges_e": {"Co": 0.13, "Sb": 0.43, "Se": -0.56}, "mean_basin_volumes_Å3": {"Co": 12.1, "Sb": 21.9, "Se": 21.7}}, "ground_state": {"method": "r²SCAN", "program": "our DFT code", "energy_above_hull_meV_per_atom": 0, "magnetic_order": "none"}, "run_times": {"this_property": ["Our DFT code, r²SCAN single point with Bader charges (6 atoms, 756 k-points): 41 s on 4 vCPUs (AMD EPYC)."]}}